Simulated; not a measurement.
{"material": "amorphous Nb₅₄Ta₃₇Hf₉ oxide", "nominal_atomic_percent": {"Hf": 2.6, "Nb": 15.63, "O": 71.06, "Ta": 10.71}, "how_its_cells_were_made": "The learned potential PET-MAD-S 1.6 cooled 6 melts of about 99 atoms (starting temperature 4100 to 4400 K) at 90 to 97 K/ps, with its pressure corrected to DFT's, to 45% of their starting temperature, and then to 300 K in a few ps. VASP, in r²SCAN+rVV10 without spin, then relaxed each glass's atoms and volume at 0 K. Springs kept the hot anions from pairing. So fast a quench leaves more disorder than a real glass has, and the composition may really crystallise or unmix.", "cell": "Number 4 of 6. One cell's values scatter about the glass's.", "atoms_in_the_cell": {"Hf": 3, "Nb": 16, "O": 71, "Ta": 10}, "structure": {"method": "A learned potential's quench, last relaxed in r²SCAN+rVV10 by our DFT code.", "cubic_cell_side_angstrom": 11.3, "positions_angstrom": {"Hf": [[9.63, 3.84, 3.61], [9.58, 0.68, 9.75], [9.32, 8.59, 3.41]], "Nb": [[0.7, 10.09, 2.9], [1.19, 0.16, 0.03], [0.98, 3.11, 9.96], [5.04, 8.98, 8.87], [0.47, 6.33, 4.04], [7.85, 10.09, 0.86], [3.84, 7.68, 3.67], [1.51, 9.81, 8.18], [5.73, 3.45, 2.69], [0.44, 4.81, 6.86], [6.76, 3.72, 6.1], [6.77, 6.77, 1.68], [8.21, 0.6, 3.41], [3.53, 11.09, 4.46], [0.04, 4.93, 0.82], [6.2, 7.41, 6.36]], "O": [[8.27, 0.32, 7.95], [7.81, 9.93, 3.05], [5.17, 7.91, 2.14], [5.61, 10.74, 8.52], [1.86, 2.1, 8.75], [6.82, 8.16, 9.06], [0.17, 6.8, 0.44], [7.8, 3.94, 2.66], [10.32, 10.57, 3.34], [9.59, 8.95, 1.36], [8.34, 5.57, 9.2], [11.25, 4.6, 4.77], [9.92, 3.59, 1.46], [1.13, 3.06, 6.37], [6.02, 10.47, 0.95], [1.9, 0.1, 6.97], [8.12, 7.17, 6.76], [8.16, 10.73, 10.47], [3.14, 10.97, 0.63], [0.98, 9.6, 0.95], [1.12, 4.6, 8.55], [5.53, 5.25, 2.21], [2.1, 2.0, 0.21], [0.78, 6.59, 6.05], [6.45, 2.78, 0.92], [7.63, 5.39, 0.45], [10.0, 4.47, 7.16], [9.33, 9.11, 7.81], [6.38, 9.28, 6.46], [8.59, 2.61, 10.32], [3.2, 9.17, 8.1], [7.75, 3.31, 7.83], [1.87, 11.01, 9.69], [0.2, 8.2, 3.27], [10.87, 11.22, 8.26], [6.7, 1.56, 3.36], [4.0, 2.93, 2.1], [1.09, 0.61, 2.08], [6.17, 5.32, 6.71], [3.58, 8.96, 4.88], [4.75, 0.01, 5.84], [0.42, 9.13, 6.71], [2.8, 1.46, 3.89], [9.42, 9.33, 5.37], [8.32, 4.01, 5.17], [9.56, 1.91, 3.72], [5.44, 7.06, 4.68], [6.13, 1.91, 6.73], [1.63, 4.45, 11.25], [4.5, 10.71, 3.0], [0.7, 8.67, 9.53], [1.1, 3.68, 2.34], [7.97, 7.07, 3.0], [11.18, 1.64, 10.79], [10.67, 5.65, 2.61], [8.5, 0.55, 1.52], [5.58, 3.62, 4.56], [10.6, 2.43, 8.55], [2.93, 8.79, 2.33], [10.56, 4.38, 10.44], [9.37, 8.05, 10.3], [4.47, 8.85, 10.65], [10.37, 6.81, 8.02], [7.19, 8.16, 0.57], [9.97, 6.99, 4.76], [10.7, 10.62, 10.82], [2.36, 6.41, 3.75], [1.67, 10.48, 4.39], [7.92, 0.09, 5.52], [10.62, 0.81, 5.97], [4.87, 7.41, 7.68]], "Ta": [[2.24, 2.26, 2.17], [9.13, 3.88, 8.82], [10.32, 7.84, 6.48], [6.38, 0.09, 6.83], [8.52, 7.41, 8.76], [9.47, 10.78, 6.7], [4.29, 9.69, 1.18], [0.65, 1.46, 7.22], [10.97, 8.55, 11.14], [8.08, 3.61, 0.7]]}}, "density": {"method": "The volume that VASP's r²SCAN+rVV10 gave after the learned potential's quench.", "known_error": "It was 4% from the measured density (root mean square) in 45 oxide glasses and dense films.", "g_per_cm3": 5.72}, "thermal_conductivity": {"method": "Calculated by the harmonic theory of Allen and Feldman, in r²SCAN+rVV10 without spin, by our plane-wave PAW DFT code. That relaxed the cell's atoms again at its volume, to 0.003 eV/Å, and found its force constants by perturbation theory, at 500 eV and Γ. They were interpolated to 4×4×4 wavevectors, with the long-ranged forces of the Born charges. A mode's diffusivity sums its couplings to the others by the heat flux, and we gave that sum's delta function a Gaussian's standard deviation of 1.2 meV, which is four spacings of the lower half of the modes. The modes have Bose–Einstein statistics, and the structure is frozen at every temperature. Anharmonicity, the long free paths of sound waves, any electrons' heat and a film's interfaces are left out.", "known_error": "It usually reads low, and it failed its check on films. For about 55 bulk oxide glasses at room temperature, it gave a median 0.8 of the measured value, and 0.65 to 1.1 for eight in ten. About a quarter of those were measured as diffusivities, which we multiplied by our own heat capacities. For 19 oxide and nitride films the median was 0.8 too, but that range was 0.5 to 1.6, and it predicted the changes between one laboratory's films no better than assuming none. In–Zn and In–Ga–Zn oxides read 0.45 to 0.75, and no oxide of Hf or Zr could be checked. Other temperatures are nearly unchecked, and the cold values can be much lower still, as Si₃N₄'s was at 100 K.", "at_300_k_w_per_m_k": 0.661, "along_x_y_and_z_at_300_k_w_per_m_k": [0.588, 0.708, 0.688], "by_temperature_w_per_m_k": {"100 K": 0.325, "150 K": 0.447, "200 K": 0.54, "250 K": 0.609, "300 K": 0.661, "400 K": 0.73, "500 K": 0.77, "600 K": 0.795}}, "dielectric_response": {"method": "Perturbation theory in r²SCAN+rVV10 by our DFT code, on a shifted 2×2×2 mesh, with the ions' part from the harmonic modes at Γ. One soft mode can dominate that part in a cell.", "known_error": "These weren't themselves checked against measurements. In 356 oxide cells both constants were a median 2% above those of a method in VASP, whose static constant erred by about 25% against measured oxides. That one was 1.6 to 1.8 times too high for five of nine films with much La or Zr, and only 0.4 to 0.6 of the four highest measured constants, those of Nb₂O₅, SrTa₂O₆, LaLuO₃ and a bismuth borate.", "electronic_dielectric_constant": 4.32, "static_dielectric_constant": 19.5, "mean_born_charges_e": {"Hf": 5.17, "Nb": 6.05, "O": -2.44, "Ta": 6.12}}, "run_times": ["r²SCAN+rVV10 relaxation, perturbation theory with a field and Allen–Feldman sums in our DFT code (100 atoms): 829 s on 16 vCPUs (AMD EPYC)."]}